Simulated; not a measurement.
{"formula": "AgZn2GaSe4", "space_group": "Pm", "property": "band gap", "method": {"name": "HSE06, without phonons or spin–orbit coupling, but for the values that name the coupling", "program": "dft", "known_error": "In our tests on 80 compounds of Cu or Ag, HSE06 missed the measured gap by 0.35 eV on average, and was usually too narrow."}, "notes": ["The change that spin–orbit coupling makes to the gap is from HSE06 made self-consistent with it.", "The remaining notes are on the crystal's structure and ground state.", "r²SCAN puts Cu's and Ag's filled d levels too high, so such a compound's gap is typically 0.6 to 1.1 eV too narrow, and can close."], "caution": "The crystal's structure or ground state is in some doubt; see the notes after the results.", "structure": {"cell": {"a": 6.748, "b": 4, "c": 7.11, "beta": 89.78}, "sites": [["Ag", "1a", 0, 0, 0], ["Zn", "1a", 0.4991, 0, 0.3402], ["Zn", "1b", 0.0354, 0.5, 0.4972], ["Ga", "1b", 0.4967, 0.5, 0.8173], ["Se", "1a", 0.1427, 0, 0.3367], ["Se", "1a", 0.6165, 0, 0.9944], ["Se", "1b", 0.1497, 0.5, 0.8144], ["Se", "1b", 0.6512, 0.5, 0.4992]], "relaxed_in": "r²SCAN", "starting_structure": "a calculated one from the Materials Project"}, "values": {"band_gap_eV": 0.56, "gap_type": "direct", "valence_top_at": "Γ", "conduction_bottom_at": "Γ", "least_direct_gap_eV": 0.56, "band_gap_with_spin_orbit_eV": 0.53, "least_direct_gap_with_spin_orbit_eV": 0.53}, "ground_state": {"method": "r²SCAN", "program": "dft", "energy_above_hull_meV_per_atom": 57, "band_gap_eV": 0.0, "magnetic_order": "none"}, "notes_on_the_results": {"notes": ["The structure was relaxed as a metal's, since r²SCAN leaves it no gap.", "The remaining notes are on the crystal's structure and ground state.", "Another structure of this formula, one from the Materials Project in space group I-42m, lies 48 meV per atom below the crystal."]}, "run_times": {"this_property": ["HSE06 single point with band energies, 4 runs (8 atoms): from 22 s (54 k-points, bands at 3 k-points) to 52 s (105 k-points, bands at 7 k-points) on 16 vCPUs (AMD EPYC), summing to 2.2 min.", "HSE06 single point, 2 runs (8 atoms): 44 s (54 k-points) and 1.7 min (105 k-points) on 16 vCPUs (AMD EPYC).", "r²SCAN+SOC single point with band energies (8 atoms, 144 k-points, with a search for the band edges over many further k-points): 26 s on 16 vCPUs (AMD EPYC).", "HSE06+SOC single point (8 atoms, 54 k-points): 88 s on 16 vCPUs (AMD EPYC).", "HSE06+SOC single point with band energies (8 atoms, 54 k-points, bands at 5 k-points): 4.5 min on 16 vCPUs (AMD EPYC).", "Together these used 2.9 vCPU-hours."]}}